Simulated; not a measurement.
{"formula": "CuGeO3", "space_group": "Pmma", "property": "the electronic and static permittivities, Born charges and optical vibrations at Γ", "method": {"name": "the dielectric response, starting from the crystal as relaxed in HSE06", "program": "our DFT code", "run_in": "HSE06", "as_run": ["Our DFT code calculated the response to a field and the vibrations at Γ by perturbation theory in HSE06, for the relaxed crystal, in its magnetic order. The force constants come from a coarser k-mesh than usual, on which soft polar vibrations come out too soft."], "by_quantity": ["birefringence: HSE06, of the electrons alone, at long wavelengths; in size", "refractive index: HSE06, of the electrons alone, at long wavelengths"], "in_general": "Perturbation theory gives the electronic permittivity and, except in most magnets, the Born charges. Where it can't take the ground state's functional, another stands in. Harmonic vibrations give the ions' part. Against measurements, r²SCAN's electronic permittivity was typically 5% off (HSE06's 2%), at worst 31% high or 66% low, and the top frequency 3%. Across 120 crystals, r²SCAN's static permittivity was typically 4% off below 20, and 21% above. Our DFT code gives the electrons' response and force constants. A repeat uses VASP. Our own scripts take slopes where runs give only forces or Berry phases, impose symmetry and sum rules, find the modes, and apply Gonze and Lee's formulas."}, "notes": ["Our DFT code calculated the response to a field and the vibrations at Γ by perturbation theory in HSE06, for the relaxed crystal, in its magnetic order. The force constants come from a coarser k-mesh than usual, on which soft polar vibrations come out too soft."], "caution": "Some of these results are doubtful; see the notes after them.", "values": {"electronic_permittivity": 3.17, "static_permittivity": null, "refractive_index": 1.781, "birefringence": 0.203, "lowest_optical_vibration_at_Γ_in_cm⁻¹": 18, "highest_vibration_at_Γ_without_the_longitudinal_shift_in_cm⁻¹": 896, "highest_vibration_at_Γ_with_the_longitudinal_shift_in_cm⁻¹": 896}, "structure": {"cell": {"a": 9.036, "b": 2.946, "c": 4.944}, "sites": [["Cu", "2a", 0, 0, 0], ["Ge", "2f", 0.25, 0.5, 0.389], ["O", "2e", 0.25, 0, 0.5878], ["O", "4j", 0.091, 0.5, 0.1904]], "relaxed_in": "HSE06", "starting_structure": "a measured one from the Crystallography Open Database"}, "notes_on_the_results": {"notes": ["Electronic permittivity ε∞, with the ions held: 3.09 along a, 3.58 along b and 2.85 along c, with a mean of 3.17. Well below the gap and above the vibrations, the mean gives a refractive index of 1.781, and the birefringence is 0.203. Light that passes straight through the layers has indices of 1.759 and 1.891, which differ by 0.132.", "Born charges in e, as means over directions: Cu +1.90 (principal values +1.17, +2.05 and +2.48), Ge +3.27 (principal values +2.62, +3.54 and +3.64), O1 −1.78 (principal values −2.55, −1.49 and −1.29), O2 −1.69 (principal values −2.34, −1.78 and −0.96).", "The static permittivity is too unsure to count as a result. A polar vibration, at 18 cm⁻¹, is too near zero to tell whether the crystal would distort, since for such a vibration a real frequency under 60 cm⁻¹ can't be told from an imaginary one. As calculated, the static permittivity would be 8.13 along a, 6.16 along b and 4.68 along c, with a mean of 6.33. The polar vibrations' mean frequency, weighted by what each adds and taken over inverse squares, is only roughly 38 cm⁻¹.", "Optical vibrations at Γ, without the longitudinal shift, run from 18 to 896 cm⁻¹, and number 27. The lowest one's kinetic energy is 60% Cu and 34% O, and the highest one's 86% O and 14% Ge. With the field that a long polar wave brings, the polar vibrations reach 882 cm⁻¹ at most, so the highest frequency is still the 896 of one that isn't polar."], "on_the_method": {"caveats": ["The static permittivity is too unsure to count as a result. A polar vibration, at 18 cm⁻¹, is too near zero to tell whether the crystal would distort, since for such a vibration a real frequency under 60 cm⁻¹ can't be told from an imaginary one."]}}, "run_times": {"this_calculation": ["Our DFT code, HSE06 DFPT Γ-point phonons with their ground state (20 atoms, 18 k-points, spin-polarised): 18 min on 32 vCPUs (AMD EPYC).", "Our DFT code, HSE06 single point (20 atoms, 18 k-points, spin-polarised): 69 s on 16 vCPUs (AMD EPYC).", "Our DFT code, HSE06 DFPT permittivity and Born charges with their ground state, 2 runs (20 atoms, spin-polarised): 17 min (18 k-points) and 29 min (90 k-points) on 32 vCPUs (AMD EPYC).", "Together these used 34 vCPU-hours."]}}